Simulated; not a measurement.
{"formula": "SiC", "space_group": "F-43m", "property": "point defect", "of": {"defect": "B on C's site"}, "method": {"name": "r²SCAN supercell at one k-point, searched from several starting structures in PBEsol, corrected for its size, and set against HSE06's band edges, with the energies of the states that are stable or nearly so from a larger supercell of 144 atoms", "program": "VASP 6.6.1, with our DFT code for the band edges and the permittivity, and pydefect 0.10.1 for the correction", "known_error": "Twenty-four acceptors' levels were 0.26 eV from measured ones on average, and mostly too deep, and localised holes were up to 0.8 eV too deep; formation energies were 0.5 eV off for Schottky and Frenkel pairs, nearly all in halides, and a like calculation of neutral oxygen vacancies was 0.8 eV off; those tests had no larger supercell, with which 21 acceptors' error fell from 0.22 to 0.16 eV."}, "notes": ["The remaining notes are on the crystal's structure and ground state.", "The gap in r²SCAN is typically 20 to 30% too narrow, by our tests."], "caution": "Some of these results are doubtful; see the notes after them.", "values": {"host_band_gap_eV": 2.23, "stable_charges": [0, -1], "further_charges_may_be_stable": true, "transition_levels": [{"charges": "0/-1", "above_valence_band_eV": 0.79, "below_conduction_band_eV": 1.44}], "formation_energy_with_fermi_level_at_valence_band_top_eV": {"0": 2.2, "-1": 2.99}, "formation_energy_with_fermi_level_in_mid_gap_eV": 1.88, "growth_for_these_energies": {"favours_the_defect": "most", "chemical_potentials_from_elements_at_0_K_eV": {"B": -0.06, "C": -0.6}, "in_equilibrium_with": ["elemental Si", "solid SiB₃ from the Materials Project"]}, "unpaired_electrons": {"0": 1, "-1": 0}}, "measured": ["Measured on SiC (3C, F-43m): defect level above the valence band 0.3 eV (for B, acceptor, shallow level).", "Measured on SiC (3C, F-43m): defect level above the valence band 735 meV (for B, deep acceptor, C site, photoluminescence).", "Measured on SiC (3C, F-43m): defect level above the valence band 735 meV (for B, acceptor, cubic site, photoluminescence).", "Measured on SiC (3C, F-43m): defect level above the valence band 350 meV, or 0.35 eV (for B, shallow acceptor).", "Measured on SiC (3C, F-43m): defect level above the valence band 0.7 eV (for B, acceptor).", "Measured on SiC (3C, F-43m): defect level above the valence band 735 meV, or 0.735 eV (for B, acceptor, cubic site, photoluminescence)."], "structure": {"cell": {"a": 4.356}, "sites": [["Si", "4a", 0, 0, 0], ["C", "4c", 0.25, 0.25, 0.25]], "relaxed_in": "r²SCAN", "starting_structure": "a measured one from the Crystallography Open Database"}, "ground_state": {"method": "r²SCAN", "program": "our DFT code", "energy_above_hull_meV_per_atom": 0, "magnetic_order": "none"}, "notes_on_the_results": {"notes": ["Charges from +3 to −1 were calculated, in a supercell of 72 atoms whose images lie 9.7 Å apart. There, at one mean-value k-point, away from Γ, VASP relaxed 14 defect structures with PBEsol, and then, with r²SCAN, the best at each charge that the defect held. A relaxation stops, often at its first step in the second functional, once it is predicted to gain under 4 meV more in the first or 8 meV in the second, and that gain is counted. One that runs out of steps may have up to 50 meV left. The size correction (after Kumagai and Oba) uses a static permittivity of 9.8.", "Aligned by the mean electrostatic potential, HSE06's valence-band top lies 0.50 eV below r²SCAN's, and its conduction-band bottom 0.01 eV above r²SCAN's, whose gap is 1.72 eV with the supercell's settings. Unless it is said below, a deep level stays put while those edges move, so its depth changes by that edge's shift.", "With r²SCAN, VASP also relaxed the states that are stable or nearly so in a larger supercell, of 144 atoms whose images lie 12.7 Å apart, and corrected them likewise. That changed their energies by +0.04 eV at 0 with the hole trapped and −0.01 eV at −1. The results include those changes, while the structures, the relaxation that follows a capture and any other state's energy are the first cell's. Counting from the valence-band top, the first cell alone gave (0/−1) at 0.84 eV.", "At the level (0/−1) the hole is localised on and around one B (one with 4 Si neighbours), though it is at the point of spreading. Its energy is taken from the orbital that it empties, in the distorted cell with that orbital filled, since r²SCAN would spread it out, and moves with the valence-band top from r²SCAN to HSE06. It isn't known whether the defect can turn positive, since no starting structure put a second hole into the first one's distortion.", "At a charge of −1, it has 4 Si at 1.91 Å, where C had 4 Si at 1.89 Å. At a charge of 0 the defect has the localised hole. 26% of its orbital is on one B, with 13% on one Si nearby. The B's 4 bonds to Si, of 1.91 Å, lengthen by between 0.01 and 0.09 Å.", "The following capture's numbers are only for information, and aren't settled, since the carrier is loosely trapped, and in GaN such a one's emission came out 0.8 eV too low. At a charge of 0 the defect can capture an electron from the conduction-band bottom, which frees 1.44 eV. The atoms then move, by 0.6 amu^½ Å in mass-weighted distance, and give 0.32 eV to phonons, so the emission peaks at 1.12 eV. Of that relaxation, 0.10 eV is the correction for the cell's size, mostly for the ions' polarisation beyond it. The motion and its forces are only those within the cell. By the forces that set off that motion, the phonons' mean energy is 89 meV, and so the Huang–Rhys factor is 3.6. That makes the band 0.39 eV wide at half its height in the cold, and 0.41 eV at 300 K. The two states' parabolas cross 1.00 eV up, which is the classical barrier to capture without light. Any error in HSE06's gap passes into these energies.", "These further numbers aren't settled. A state at a charge of +1 isn't counted, since this method can't put a further, loosely held hole on the same footing as the trapped first one. If it is counted, then by r²SCAN's own states, at +3, +2, +1, 0 and −1, without the trapped one, (+1/0) lies 0.43 eV above the valence-band top. A carrier in a wide orbital is counted from its band edge there, and moves with it from r²SCAN to HSE06. The energy of so spread a hole depends on the cell. At its one k-point, the perfect crystal's highest filled level lies 0.10 eV below the valence-band top.", "In GaN, two holes that spread as far over their neighbours as this one still came out about 0.2 eV too deep in the larger supercell. Only the nearest neighbours are listed, so longer bonds may be left out.", "The remaining notes are on the crystal's structure and ground state.", "One structure of this formula that might lie lower, SiC (space group R3m, with 98 atoms in its primitive cell), went uncalculated, so the energy above the hull may be too low."]}, "run_times": {"this_property": ["Our DFT code, r²SCAN single point (2 atoms, 432 k-points): 3 s on 4 vCPUs (AMD EPYC).", "Our DFT code, HSE06 single point with band energies (2 atoms, 432 k-points, bands at 1 k-point): 4 s on 16 vCPUs (AMD EPYC).", "Our DFT code, r²SCAN single point with band energies (2 atoms, 10×10×10 k-mesh, bands at 4 k-points): 3 s on 4 vCPUs (AMD EPYC).", "Our DFT code, r²SCAN DFPT Γ-point phonons, permittivity and Born charges with their ground state (2 atoms, 432 k-points, 432-point k-mesh for the density and further k-points of its own for the field's response): 5 s on 4 vCPUs (AMD EPYC).", "pydefect, finite-size charge corrections, 22 runs: 2 to 5 s each on 4 vCPUs, summing to 54 s.", "Its runs, timed or not, include those on the perfect crystal, and any on an element, but not those behind its hull of competing phases."]}}